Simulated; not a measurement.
{"formula": "SrZnPF", "space_group": "P4/nmm", "property": "point defect", "of": {"defect": "Sr vacancy"}, "method": {"name": "r²SCAN supercell at one k-point, searched from several starting structures in PBEsol, corrected for its size, and set against HSE06's band edges", "program": "VASP 6.6.1, with our DFT code for the band edges and the permittivity, and pydefect 0.10.1 for the correction"}, "notes": ["Charges from +2 to −2 were calculated, in a supercell of 64 atoms whose images lie 11.4 Å apart. There, at one mean-value k-point, away from Γ, VASP relaxed 21 defect structures with PBEsol, and then, with r²SCAN, the best at each charge that the defect held. A relaxation stops, often at its first step in the second functional, once it is predicted to gain under 4 meV more in the first or 8 meV in the second, and that gain is counted. One that runs out of steps may have up to 50 meV left. The size correction (after Kumagai and Oba) uses a static permittivity of 12.1 to 16.5 by axis.", "At a charge of 0 or above, the vacancy's holes can bond the anions around it in many ways. So further starting structures brought those anions together, or moved one towards the empty site. The most promising new structures, if any, were also relaxed in r²SCAN, and count where it finds them clearly lower. A still lower one isn't ruled out.", "F₂ is taken as no richer than at 1000 K and 1 bar, and all else is at 0 K.", "The remaining notes are on the crystal's structure and ground state.", "The gap in r²SCAN is typically 20 to 30% too narrow, by our tests."], "caution": "Some of these results are doubtful; see the notes after them.", "structure": {"origin_choice": 2, "cell": {"a": 4.013, "c": 9.014}, "sites": [["Sr", "2c", 0.25, 0.25, 0.3412], ["Zn", "2a", 0.75, 0.25, 0], ["P", "2c", 0.25, 0.25, 0.8392], ["F", "2b", 0.75, 0.25, 0.5]], "relaxed_in": "r²SCAN", "starting_structure": "a measured one from the Crystallography Open Database"}, "values": {"host_band_gap_eV": 1.71, "stable_charges": [0, -1, -2], "transition_levels": [{"charges": "0/-1", "above_valence_band_eV": 0.05, "below_conduction_band_eV": 1.66, "kind": "shallow acceptor"}, {"charges": "-1/-2", "above_valence_band_eV": 0.2, "below_conduction_band_eV": 1.51, "kind": "shallow acceptor"}], "formation_energy_with_fermi_level_at_valence_band_top_eV": {"0": 3.34, "-1": 3.4, "-2": 3.6}, "formation_energy_with_fermi_level_in_mid_gap_eV": 1.88, "growth_for_these_energies": {"favours_the_defect": "most", "chemical_potentials_from_elements_at_0_K_eV": {"Sr": -3.06}, "in_equilibrium_with": ["solid SrF₂ from the Materials Project", "solid ZnP₂ from the Materials Project", "solid Zn₃P₂ from the Materials Project"]}, "opposite_growth": {"chemical_potentials_from_elements_at_0_K_eV": {"Sr": -1.45}, "in_equilibrium_with": ["solid SrF₂ from the Materials Project", "solid Sr₄Zn₅₁ from the Materials Project", "solid Sr₂ZnP₂ from Alexandria"], "adds_to_formation_energy_eV": 1.62}}, "ground_state": {"method": "r²SCAN", "program": "our DFT code", "energy_above_hull_meV_per_atom": 0, "magnetic_order": "none"}, "notes_on_the_results": {"notes": ["Aligned by the mean electrostatic potential, HSE06's valence-band top lies 0.29 eV below r²SCAN's, and its conduction-band bottom 0.23 eV above r²SCAN's, whose gap is 1.19 eV with the supercell's settings. Unless it is said below, a deep level stays put while those edges move, so its depth changes by that edge's shift.", "The level (0/−1) is shallow: no deeper state of its hole was found by a search that began in PBEsol, and a hydrogen-like model with a calculated band mass of 0.83 free-electron masses binds it by roughly 0.051 eV. The level (−1/−2) is shallow: no deeper state of its hole was found by a search that began in PBEsol, and a hydrogen-like model with a calculated band mass of 0.83 free-electron masses binds it by roughly 0.2 eV.", "At a charge of −2, its 4 nearest F (at first 2.46 Å away) move about 0.2 Å outwards.", "At a charge of 0 it or the atoms near it can rearrange, but the best such structure that was found misses being stable by 0.31 eV where it comes nearest: its 4 nearest F (at first 2.46 Å away) move about 0.2 Å outwards, and two P have formed a bond of 2.49 Å.", "With the Fermi level at the valence-band top, the formation energy is 4.05 eV at a charge of +2. By these runs that charge is never stable, and in a larger cell the defect may not keep it."], "on_the_method": {"known_error": "This sort of defect wasn't checked systematically, but donors' levels deeper than 0.1 eV were 0.4 eV from measured ones on average, and anion vacancies' 0.6 eV; formation energies were 0.5 eV off for Schottky and Frenkel pairs, nearly all in halides, and a like calculation of neutral oxygen vacancies was 0.8 eV off."}}, "run_times": {"this_property": ["Our DFT code, r²SCAN single point (8 atoms, 64 k-points): 5 s on 4 vCPUs (AMD EPYC).", "Our DFT code, HSE06 single point (8 atoms, 147 k-points): 21 s on 16 vCPUs (AMD EPYC).", "Our DFT code, r²SCAN single point with band energies (8 atoms, 128 k-points, bands at 4 k-points): 7 s on 4 vCPUs (AMD EPYC).", "Our DFT code, r²SCAN DFPT Γ-point phonons, permittivity and Born charges with their ground state (8 atoms, 144 k-points, 1,152-point k-mesh for the density and further k-points of its own for the field's response): 47 s on 16 vCPUs (AMD EPYC).", "pydefect, finite-size charge corrections, 16 runs: 2 to 4 s each on 4 vCPUs, summing to 41 s.", "Its runs, timed or not, include those on the perfect crystal, and any on an element, but not those behind its hull of competing phases."]}}